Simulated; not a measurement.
{"formula": "Ba2YMoO6", "space_group": "P2_1/c", "property": "magnetic ground state among collinear orders", "method": {"name": "r²SCAN+U (U = 2.7 eV on Mo)", "program": "dft", "known_error": "On oxides and halides with a U in our tests, it told rightly whether a magnet has a net moment or is an antiferromagnet in 158 of 184, missed measured ordered moments by 0.3 μB on average, and gave an order to 10 of 11 that really have none. Its competing phases and elements may have used any of our builds. Put on one zero, their energies agreed within 0.13 meV per atom in nine of ten, but about one magnetic run in fifty ended in another state."}, "notes": ["The moments are spins alone, and a site's is that within a sphere whose radius is about 0.4 of its atom's shortest bond. That holds only a third to three quarters of a 4d or 5d ion's spin.", "The crystal's structure is within 0.1 Å of space group C2/m.", "The gap in r²SCAN+U may be too narrow, but a U on Mo or W can also open a gap in a crystal that is really a metal.", "A U can give moments to a compound with one d electron that really has none, as it does the metal SrVO₃, and VO₂, whose ions really pair."], "caution": "Some of these results are doubtful; see the notes after them.", "structure": {"cell": {"a": 5.938, "b": 5.929, "c": 10.334, "beta": 125.05}, "sites": [["Ba", "4e", 0.2504, -0.0001, 0.7501], ["Y", "2a", 0, 0, 0], ["Mo", "2d", 0.5, 0, 0.5], ["O", "4e", 0.2522, 0.2384, 0.4903], ["O", "4e", 0.2623, 0.771, 0.4912], ["O", "4e", 0.2812, -0.0005, 0.2626]], "relaxed_in": "r²SCAN+U (U = 2.7 eV on Mo)", "starting_structure": "a guess, made by putting other elements into a known structure and scaling its cell"}, "values": {"magnetic_order": "ferromagnetic", "kind_of_order_is_decided_in_this_method": true, "net_moment_μB_per_formula_unit": 1.0, "magnetisation_T": 0.078, "site_moments_μB": {"Mo": 0.53}, "list_of_orders": [{"order": "parallel spins", "energy_meV_per_magnetic_atom": 0}, {"order": "spins opposed in half of the Mo–Mo pairs at 5.93 Å and half at 5.96 Å", "energy_meV_per_magnetic_atom": 1.9}, {"order": "spins opposed in none of the Mo–Mo pairs at 5.93 Å and half at 5.96 Å", "energy_meV_per_magnetic_atom": 3.1}, {"order": "spins opposed in 3/4 of the Mo–Mo pairs at 5.93 Å and half at 5.96 Å", "energy_meV_per_magnetic_atom": 3.3}, {"order": "spins opposed in all of the Mo–Mo pairs at 5.93 Å and half at 5.96 Å", "energy_meV_per_magnetic_atom": 5.0}]}, "ground_state": {"method": "r²SCAN+U", "program": "dft", "energy_above_hull_meV_per_atom": 0}, "notes_on_the_results": {"notes": ["By their coarse meshes of k-points, the list's energies can be several meV off.", "This is the lowest state found from ten collinear starts. The list's distances and energies, per Mo, are from rougher runs with fewer k-points, on the structure relaxed from parallel spins. With the two compared states relaxed and with the full k-points, the best other state lies 1.9 meV per Mo higher. The list leaves out further states, from +9.9 up.", "The electrons with a U may settle in several states, and this is the lowest that a search found in this cell."]}}